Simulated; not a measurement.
{"formula": "CeUPo4", "space_group": "Imm2", "property": "relaxed structure and formation energy", "method": {"name": "r²SCAN+rVV10", "program": "dft", "known_error": "On compounds of Pa to Cm in our tests, with or without rVV10, it missed over 50 measured formation enthalpies by 0.07 to 0.08 eV per atom and 147 volumes by 2.2% on average."}, "notes": ["DFT took every step of the relaxation. No distortion of lower symmetry was looked for, except any that an order of spins or orbitals brings, so the crystal may be unstable against one.", "The values with spin–orbit coupling rest on a further run, with no atom moved and the spins started along c. All the others leave it out. With Pa to Cm we haven't tested the coupling's effect on the formation energy against measurement, and it can differ much between functionals and between programs.", "The hull is built from a list of measured and predicted phases of these elements, in the same method. Most of those were relaxed by a learned potential and then loosely by DFT, which in a few left the potential's cell as it was.", "In our tests the cohesive energies of Th to Cm missed by up to 1 eV per atom.", "Without spin–orbit coupling, which lowers free atoms of Tl, Pb, Bi and Po, the cohesive energy is too high.", "The density takes Po's mass number as 209.", "The states at the Fermi level are averaged over about 0.1 eV.", "A label such as Po1 counts that element's sites, in the structure's order.", "Our list of phases has no other structure of this formula, so none was compared.", "Nearly all the compounds of Po from which the hull is built are copies of like elements' compounds, so a missing competing phase is likelier than usual.", "r²SCAN leaves the 4f electron of trivalent Ce at the Fermi level, which can make an insulator a metal. A partly filled 4f shell has several states in r²SCAN, and a calculation can end in one that is up to 0.1 eV per atom above the lowest.", "A partly filled 5f shell has several states in r²SCAN, and a calculation can end in one that is up to 0.1 eV per atom above the lowest, with another gap and another ranking of the magnetic orders. In our tests, r²SCAN's volumes for metals with moments on uranium ran from 4% too small to 7% too large.", "The moments on uranium are the spins alone, without the orbital moment, which opposes the spin and is usually as large or larger. The real moments on uranium, and their order, may be quite different, and in many such metals they vanish.", "DFT can miss strong correlation in the 5f bands of uranium, so the real states at the Fermi level may be quite different.", "r²SCAN+rVV10 can give a metal moments that are too large, or that the real one lacks, and can choose the wrong order.", "The moment on Ce is the spin alone, without the orbital moment, which opposes the spin and is usually larger."], "caution": "Some of these results are doubtful; see the notes after them.", "structure": {"cell": {"a": 4.41, "b": 6.386, "c": 14.802}, "sites": [["Ce", "2a", 0, 0, 0], ["U", "2a", 0, 0, 0.2799], ["Po", "2b", 0, 0.5, 0.3415], ["Po", "2b", 0, 0.5, 0.9356], ["Po", "4d", 0, 0.2523, 0.6448]], "relaxed_in": "r²SCAN+rVV10", "before_relaxation": {"source": "a guess, made by putting other elements into another crystal's structure, with its cell estimated from like compounds, by learned potentials and a fit to DFT's volumes", "space_group": "Imm2", "cell": {"a": 4.364, "b": 6.529, "c": 15.234}, "sites": [["Ce", "2a", 0, 0, 0], ["U", "2a", 0, 0, 0.2773], ["Po", "2b", 0, 0.5, 0.3425], ["Po", "2b", 0, 0.5, 0.9305], ["Po", "4d", 0, 0.2527, 0.6434]]}}, "values": {"formation_energy_eV_per_atom": -0.961, "energy_above_hull_meV_per_atom": 16, "cohesive_energy_eV_per_atom": 4.32, "band_gap_eV": 0.0, "states_at_fermi_level_per_eV_per_atom": 0.61, "unenhanced_sommerfeld_coefficient_mJ_per_K2_per_mol_of_atoms": 1.43, "density_g_per_cm3": 9.67, "volume_Å3_per_atom": 34.73, "magnetic_order": "antiferromagnetic", "kind_of_order_is_decided_in_this_method": false, "net_moment_μB_per_formula_unit": 0.0, "formation_energy_with_spin_orbit_eV_per_atom": -0.859, "band_gap_with_spin_orbit_eV": 0.0, "states_at_fermi_level_with_spin_orbit_per_eV_per_atom": 0.67, "dimensions_of_bonding": 3, "is_polar": true, "nearest_neighbours_Å": {"Po–Po": 3.16, "U–Po": 3.19, "Ce–Po": 3.22}, "neighbours": {"Ce": "8 Po (2 at 3.22, 2 at 3.33 and 4 at 3.46 Å)", "U": "8 Po (2 at 3.19, 2 at 3.32 and 4 at 3.37 Å)", "Po1": "2 Ce at 3.22 Å and 2 U at 3.32 Å", "Po2": "2 U at 3.19 Å and 2 Ce at 3.33 Å", "Po3": "2 Po at 3.16 and 3.22 Å, 2 U at 3.37 Å and 2 Ce at 3.46 Å"}, "lowest_mixture_of_other_formulas": [{"formula": "UPo2", "space_group": "Immm", "share_of_atoms": 0.5, "formation_energy_eV_per_atom": -0.718, "structure_is_by_analogy": true}, {"formula": "CePo2", "space_group": "P4/nmm", "share_of_atoms": 0.5, "formation_energy_eV_per_atom": -1.235, "structure_is_by_analogy": true}], "energy_above_that_mixture_meV_per_atom": 16}, "notes_on_the_results": {"notes": ["Two compounds that might be among its lowest competing phases, U₁₁Po₂₀ (structure by analogy, space group P4, with 31 atoms in its primitive cell) and Ce₁₀Po₁₉ (structure by analogy, space group P4_2/n, with 58 atoms in its primitive cell), went uncalculated, so the energy above the hull may be too low.", "The formation energy is relative to fcc Ce, α-U and simple cubic Po.", "The relaxed crystal is itself among the listed phases, one built by analogy with a form of TbUTe₄.", "Polonium and uranium have no stable isotopes, so this crystal is radioactive.", "The magnetic order is undecided, since the lowest states are too close to rank with confidence.", "In its magnetic order, a distortion shifts atoms by up to 0.03 Å, which is averaged out in the structure that is given."]}, "run_times": {"relaxation_and_ground_state": ["r²SCAN+rVV10 single point, 5 runs (6 atoms): from 1.7 min (240 k-points, light settings) to 6.1 min (240 k-points, spin-polarised, light settings) on 4 vCPUs, summing to 22 min.", "r²SCAN+rVV10 single point, 13 runs (spin-polarised): from 92 s (12 atoms, 120 k-points, light settings) to 14 min (12 atoms, 225 k-points) on 16 vCPUs, summing to 68 min.", "r²SCAN+rVV10 single point (12 atoms, 225 k-points, spin-polarised): 20 min on 32 vCPUs (Intel Xeon).", "r²SCAN+rVV10 relaxation, 2 runs (spin-polarised): 9.4 min (6 atoms, 200 k-points, 18 steps) and 20 min (12 atoms, 120 k-points, 9 steps) on 16 vCPUs (AMD EPYC).", "r²SCAN+rVV10 relaxation, 3 runs (12 atoms, spin-polarised): from 36 min (120 k-points, 9 steps) to 81 min (225 k-points, 8 steps) on 32 vCPUs (Intel Xeon), summing to 2.6 h.", "r²SCAN+rVV10 relaxation, with its SCF unconverged, 3 runs (12 atoms, spin-polarised): from 6.8 min (120 k-points) to 12 min (225 k-points) on 16 vCPUs, summing to 28 min.", "r²SCAN+rVV10 single point, with its SCF unconverged (12 atoms, 225 k-points, spin-polarised): 25 min on 16 vCPUs (Intel Xeon).", "r²SCAN+rVV10 single point with band energies (12 atoms, 225 k-points, bands at 191 k-points, spin-polarised): 21 min on 16 vCPUs (Intel Xeon).", "r²SCAN+rVV10 single point with density of states, with its SCF unconverged (12 atoms, 54 k-points, 432-point k-mesh for the density of states, spin-polarised): 15 min on 16 vCPUs (Intel Xeon).", "r²SCAN+rVV10 single point with density of states (12 atoms, 54 k-points, 432-point k-mesh for the density of states, spin-polarised): 6.7 min on 16 vCPUs (AMD EPYC).", "r²SCAN+rVV10+SOC single point with density of states (12 atoms, 54 k-points, 432-point k-mesh for the density of states): 51 min on 16 vCPUs (AMD EPYC).", "Together these used 159 vCPU-hours."]}}